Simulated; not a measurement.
{"formula": "Fr2TlYbF6", "space_group": "Fm-3m", "property": "Bader charges", "method": {"name": "r²SCAN, with Bader's analysis of the density", "program": "our DFT code", "known_error": "In our tests on over 100 crystals, our DFT code's and VASP's mean charges of an element differed by 0.01 e in the median, and by about 0.3 e at most, in perchlorates, where our DFT code's match a calculation with all the electrons."}, "notes": ["A Bader charge is not an oxidation state: in a salt it's usually smaller, and in an alloy it also counts how the atoms share the space.", "Our own script averages the atoms' charges, and gives any maximum of the density on a bond between two like atoms of a non-metal or metalloid to those atoms.", "The values leave out spin–orbit coupling.", "The remaining notes are on the crystal's structure and ground state.", "Nearly all the compounds of Fr from which the hull is built are copies of like elements' compounds, so a missing competing phase is likelier than usual.", "r²SCAN binds trivalent Yb too weakly, by about 0.6 eV for each Yb atom beyond its usual error, and divalent YbCl₂ by 0.4, in our tests against measurement. It also puts Yb's filled 4f levels too high, which narrows the gap of a compound of divalent Yb or closes it.", "Beside the open 4f shell of trivalent Ce, Eu or Yb, the gap in r²SCAN usually opens at the 4f levels, and was 4 to 8 times too narrow in our tests on five oxides.", "With spin–orbit coupling a gap in r²SCAN is usually too narrow, so it needn't be nearer the real one than the gap without.", "r²SCAN can choose the wrong magnetic order, or give one to a crystal that really has none."], "caution": "The crystal's structure or ground state is in some doubt; see the notes after the results.", "values": {"mean_charges_e": {"Fr": 0.93, "Tl": 0.88, "Yb": 2.29, "F": -0.84}, "mean_basin_volumes_Å3": {"Fr": 40.9, "Tl": 27.5, "Yb": 12.0, "F": 17.1}}, "structure": {"cell": {"a": 9.637}, "sites": [["Fr", "8c", 0.25, 0.25, 0.25], ["Tl", "4a", 0, 0, 0], ["Yb", "4b", 0.5, 0.5, 0.5], ["F", "24e", 0.2781, 0, 0]], "relaxed_in": "r²SCAN", "starting_structure": "a guess, made by putting other elements into another crystal's structure, with its cell estimated from like compounds, by learned potentials and a fit to DFT's volumes"}, "ground_state": {"method": "r²SCAN", "program": "our DFT code", "energy_above_hull_meV_per_atom": 0, "magnetic_order": "ferromagnetic", "kind_of_order_is_decided_in_this_method": false}, "notes_on_the_results": {"notes": ["The remaining notes are on the crystal's structure and ground state.", "The magnetic order is undecided, since the lowest states are too close to rank with confidence.", "A distortion to a lower symmetry shifts atoms by up to 0.02 Å, which is averaged out in the structure that is given."]}, "run_times": {"this_property": ["Our DFT code, r²SCAN single point with Bader charges (10 atoms, 6×6×6 k-mesh, spin-polarised): 2.2 min on 4 vCPUs (Intel Xeon)."]}}